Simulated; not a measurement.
{"formula": "HfTaNb4", "space_group": "C2/m", "property": "electric field gradients and quadrupole couplings", "method": {"name": "r²SCAN", "program": "dft", "known_error": "In our tests on 74 crystals, 83 quadrupole couplings of various elements lay typically 10% from the measured ones, and within 25% four times in five, though small ones can be far off."}, "notes": ["The gradients are for atoms at rest. Vzz is the tensor's principal value of largest size. A coupling is the size of eQVzz/h, for the isotope's tabulated quadrupole moment Q (Stone, IAEA, INDC(NDS)-0833, 2021). A site's number counts its element's sites in the structure's order.", "Spin–orbit coupling is left out, which can move the gradients at and beside Hf and Ta. In our tests it moved some heavy elements' by next to nothing, and Bi's in Bi₂Se₃ by over half."], "caution": "Some of these results are doubtful; see the notes after them.", "structure": {"cell": {"a": 10.554, "b": 3.334, "c": 6.716, "beta": 108.86}, "sites": [["Hf", "2a", 0, 0, 0], ["Ta", "2c", 0, 0, 0.5], ["Nb", "4i", 0.3261, 0, 0.1704], ["Nb", "4i", 0.3273, 0, 0.6553]], "relaxed_in": "r²SCAN", "starting_structure": "a calculated one from the Alexandria database"}, "values": {"sites": {"Hf": {"Vzz_1e21_V_per_m2": -4.86, "asymmetry": 0.81, "isotope": "177Hf", "quadrupole_coupling_size_MHz": 396, "highest_NQR_line_MHz": 79.0}, "Ta": {"Vzz_1e21_V_per_m2": 3.53, "asymmetry": 0.74, "isotope": "181Ta", "quadrupole_coupling_size_MHz": 270, "highest_NQR_line_MHz": 54.5}, "Nb1": {"Vzz_1e21_V_per_m2": 2.78, "asymmetry": 0.4, "Vzz_axis": "at 36° to its shortest bond (to Nb)", "isotope": "93Nb", "quadrupole_coupling_size_MHz": 21.5, "highest_NQR_line_MHz": 3.54}, "Nb2": {"Vzz_1e21_V_per_m2": 3.0, "asymmetry": 0.95, "Vzz_axis": "at 35° to its shortest bond (to Nb)", "isotope": "93Nb", "quadrupole_coupling_size_MHz": 23.2, "highest_NQR_line_MHz": 3.56}}}, "ground_state": {"method": "r²SCAN", "program": "dft", "energy_above_hull_meV_per_atom": 42, "magnetic_order": "none"}, "notes_on_the_results": {"notes": ["By Löwdin's projections, Nb1's d orbitals hold 4.39 electrons, and dxy + dx²−y² − (dxz + dyz)/2 − dz² is +0.02, with z along the axis of Vzz; Nb2's d orbitals hold 4.42 electrons, and dxy + dx²−y² − (dxz + dyz)/2 − dz² is 0.00, with z along the axis of Vzz. These counts move charge from anions to cations, so they compare only between sites with like neighbours, and to about 0.03 electron. A positive imbalance makes Vzz more positive, but uneven p orbitals, which aren't counted, often outweigh it.", "At Hf and Ta, a coarser mesh of k-points may change the gradient by up to a quarter, or by 0.04 × 10²¹ V/m² where it is small.", "Where the asymmetry is near 1, Vzz's sign and axis say little.", "The remaining notes are on the crystal's structure and ground state.", "The crystal's relaxation began in space group P-1 with 6 atoms in the primitive cell, and ended within 0.03 Å of the higher symmetry of space group C2/m."]}, "run_times": {"this_property": ["r²SCAN single point with electric field gradients, 2 runs (6 atoms): 31 s (1,920 k-points) and 47 s (3,960 k-points) on 16 vCPUs (AMD EPYC).", "r²SCAN single point (6 atoms, 864 k-points): 20 s on 16 vCPUs (AMD EPYC).", "Together these used 26 vCPU-minutes."]}}